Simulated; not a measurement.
{"formula": "ZnSeO4·H2O", "space_group": "C2/c", "property": "infrared spectrum", "method": {"name": "r²SCAN, from the harmonic vibrations at Γ and the Born charges", "program": "dft", "known_error": "In our tests of r²SCAN on 200 measured infrared and Raman lines of 41 crystals, half of the frequencies were within 1.6% and nine in ten within 7%, soft ones worst, but no intensity was compared with a measurement."}, "notes": ["By symmetry, the optical modes are 11Ag + 13Bg, seen in Raman spectra alone; and 13Au + 14Bu, seen in infrared spectra alone.", "Only a few kinds of bond are examined in naming a mode's motion, so it may also stretch others.", "The lines are at their harmonic, transverse frequencies. Stability away from Γ wasn't calculated. Intensities are areas, averaged over directions and for a mole of the formula as it's written. A relative one has the largest as 100, and is null where symmetry forbids the line. Brackets give the direction of the field that is absorbed. Only the main shares of the kinetic energy are given.", "Harmonic stretches of bonds to H lie several per cent above the real ones.", "The remaining notes are on the crystal's structure and ground state.", "The gap in r²SCAN is typically 20 to 30% too narrow, by our tests."], "structure": {"cell": {"a": 6.997, "b": 8.063, "c": 7.62, "beta": 116.27}, "sites": [["Zn", "4c", 0.25, 0.25, 0], ["H", "8f", 0.081, 0.0485, 0.7025], ["Se", "4e", 0, 0.4149, 0.25], ["O", "4e", 0, 0.8788, 0.25], ["O", "8f", 0.0124, 0.3002, 0.078], ["O", "8f", 0.2158, 0.467, 0.8456]], "relaxed_in": "r²SCAN", "starting_structure": "a calculated one from the Materials Project"}, "values": {"infrared_active_lines": 27, "strongest_line_cm-1": 3286, "its_intensity_km_per_mol": 2861, "total_intensity_km_per_mol": 7056, "highest_polar_longitudinal_frequency_cm-1": 3360, "lines": [{"frequency_cm-1": 54, "symmetry": "Bg", "relative_intensity": null, "raman_active": true, "kinetic_energy": "O 76%, Se 24%", "motion": "turns SeO₄ groups"}, {"frequency_cm-1": 92, "symmetry": "Au (∥ b)", "relative_intensity": 0, "raman_active": false, "kinetic_energy": "O 49%, Zn 47%"}, {"frequency_cm-1": 98, "symmetry": "Bu (⊥ b)", "relative_intensity": 1, "raman_active": false, "kinetic_energy": "Zn 60%, O 31%"}, {"frequency_cm-1": 104, "symmetry": "Ag", "relative_intensity": null, "raman_active": true, "kinetic_energy": "O 50%, Se 49%", "motion": "shifts SeO₄ groups"}, {"frequency_cm-1": 107, "symmetry": "Bg", "relative_intensity": null, "raman_active": true, "kinetic_energy": "O 68%, Se 31%"}, {"frequency_cm-1": 123, "symmetry": "Bu (⊥ b)", "relative_intensity": 2, "raman_active": false, "kinetic_energy": "O 67%, Zn 28%", "motion": "turns SeO₄ groups"}, {"frequency_cm-1": 144, "symmetry": "Bu (⊥ b)", "relative_intensity": 1, "raman_active": false, "kinetic_energy": "Zn 61%, O 38%"}, {"frequency_cm-1": 151, "symmetry": "Au (∥ b)", "relative_intensity": 0, "raman_active": false, "kinetic_energy": "Zn 73%, O 22%"}, {"frequency_cm-1": 156, "symmetry": "Bg", "relative_intensity": null, "raman_active": true, "kinetic_energy": "Se 49%, O 49%", "motion": "shifts SeO₄ groups"}, {"frequency_cm-1": 180, "symmetry": "Au (∥ b)", "relative_intensity": 4, "raman_active": false, "kinetic_energy": "Zn 66%, O 31%"}, {"frequency_cm-1": 195, "symmetry": "Bu (⊥ b)", "relative_intensity": 2, "raman_active": false, "kinetic_energy": "Zn 58%, O 24%"}, {"frequency_cm-1": 203, "symmetry": "Bg", "relative_intensity": null, "raman_active": true, "kinetic_energy": "O 96%", "motion": "turns SeO₄ groups"}, {"frequency_cm-1": 228, "symmetry": "Ag", "relative_intensity": null, "raman_active": true, "kinetic_energy": "O 91%", "motion": "turns SeO₄ groups"}, {"frequency_cm-1": 241, "symmetry": "Au (∥ b)", "relative_intensity": 0, "raman_active": false, "kinetic_energy": "Zn 50%, O 41%"}, {"frequency_cm-1": 243, "symmetry": "Ag", "relative_intensity": null, "raman_active": true, "kinetic_energy": "O 91%", "motion": "shifts H₂O groups"}, {"frequency_cm-1": 252, "symmetry": "Bg", "relative_intensity": null, "raman_active": true, "kinetic_energy": "O 80%, H 17%", "motion": "shifts H₂O groups"}, {"frequency_cm-1": 252, "symmetry": "Bu (⊥ b)", "relative_intensity": 0, "raman_active": false, "kinetic_energy": "O 77%", "motion": "turns SeO₄ groups"}, {"frequency_cm-1": 263, "symmetry": "Bu (⊥ b)", "relative_intensity": 7, "raman_active": false, "kinetic_energy": "O 71%", "motion": "shifts H₂O groups"}, {"frequency_cm-1": 290, "symmetry": "Au (∥ b)", "relative_intensity": 1, "raman_active": false, "kinetic_energy": "O 69%, Zn 24%", "motion": "shifts H₂O groups"}, {"frequency_cm-1": 296, "symmetry": "Bg", "relative_intensity": null, "raman_active": true, "kinetic_energy": "O 82%", "motion": "shifts H₂O groups"}, {"frequency_cm-1": 299, "symmetry": "Bu (⊥ b)", "relative_intensity": 1, "raman_active": false, "kinetic_energy": "O 85%", "motion": "shifts H₂O groups"}, {"frequency_cm-1": 312, "symmetry": "Ag", "relative_intensity": null, "raman_active": true, "kinetic_energy": "O 95%", "motion": "bends SeO₄ groups"}, {"frequency_cm-1": 320, "symmetry": "Au (∥ b)", "relative_intensity": 0, "raman_active": false, "kinetic_energy": "O 94%", "motion": "bends SeO₄ groups"}, {"frequency_cm-1": 393, "symmetry": "Ag", "relative_intensity": null, "raman_active": true, "kinetic_energy": "O 92%", "motion": "bends SeO₄ groups"}, {"frequency_cm-1": 403, "symmetry": "Bu (⊥ b)", "relative_intensity": 5, "raman_active": false, "kinetic_energy": "O 74%, Se 21%", "motion": "bends SeO₄ groups"}, {"frequency_cm-1": 411, "symmetry": "Au (∥ b)", "relative_intensity": 1, "raman_active": false, "kinetic_energy": "O 75%, Se 16%", "motion": "bends SeO₄ groups"}, {"frequency_cm-1": 424, "symmetry": "Bg", "relative_intensity": null, "raman_active": true, "kinetic_energy": "O 77%, Se 22%", "motion": "bends SeO₄ groups"}, {"frequency_cm-1": 444, "symmetry": "Bu (⊥ b)", "relative_intensity": 15, "raman_active": false, "kinetic_energy": "O 71%, Se 18%", "motion": "bends SeO₄ groups"}, {"frequency_cm-1": 450, "symmetry": "Ag", "relative_intensity": null, "raman_active": true, "kinetic_energy": "O 90%", "motion": "bends SeO₄ groups"}, {"frequency_cm-1": 452, "symmetry": "Bg", "relative_intensity": null, "raman_active": true, "kinetic_energy": "O 82%", "motion": "bends SeO₄ groups"}, {"frequency_cm-1": 459, "symmetry": "Au (∥ b)", "relative_intensity": 3, "raman_active": false, "kinetic_energy": "O 96%", "motion": "bends SeO₄ groups"}, {"frequency_cm-1": 672, "symmetry": "Bg", "relative_intensity": null, "raman_active": true, "kinetic_energy": "H 84%, O 16%", "motion": "turns H₂O groups"}, {"frequency_cm-1": 677, "symmetry": "Bu (⊥ b)", "relative_intensity": 9, "raman_active": false, "kinetic_energy": "H 83%, O 16%", "motion": "turns H₂O groups"}, {"frequency_cm-1": 814, "symmetry": "Bu (⊥ b)", "relative_intensity": 30, "raman_active": false, "kinetic_energy": "O 72%, Se 15%", "motion": "stretches Se–O antisymmetrically"}, {"frequency_cm-1": 816, "symmetry": "Ag", "relative_intensity": null, "raman_active": true, "kinetic_energy": "O 83%, Se 17%", "motion": "stretches Se–O antisymmetrically"}, {"frequency_cm-1": 823, "symmetry": "Bg", "relative_intensity": null, "raman_active": true, "kinetic_energy": "O 78%, Se 22%", "motion": "stretches Se–O antisymmetrically"}, {"frequency_cm-1": 827, "symmetry": "Au (∥ b)", "relative_intensity": 10, "raman_active": false, "kinetic_energy": "O 88%", "motion": "stretches Se–O"}, {"frequency_cm-1": 862, "symmetry": "Ag", "relative_intensity": null, "raman_active": true, "kinetic_energy": "O 94%", "motion": "stretches Se–O"}, {"frequency_cm-1": 876, "symmetry": "Au (∥ b)", "relative_intensity": 8, "raman_active": false, "kinetic_energy": "O 89%", "motion": "stretches Se–O"}, {"frequency_cm-1": 887, "symmetry": "Bu (⊥ b)", "relative_intensity": 15, "raman_active": false, "kinetic_energy": "O 78%, Se 18%", "motion": "stretches Se–O antisymmetrically"}, {"frequency_cm-1": 895, "symmetry": "Bg", "relative_intensity": null, "raman_active": true, "kinetic_energy": "O 61%, H 24%, Se 15%", "motion": "stretches Se–O antisymmetrically"}, {"frequency_cm-1": 921, "symmetry": "Au (∥ b)", "relative_intensity": 0, "raman_active": false, "kinetic_energy": "H 97%", "motion": "turns H₂O groups"}, {"frequency_cm-1": 933, "symmetry": "Bu (⊥ b)", "relative_intensity": 8, "raman_active": false, "kinetic_energy": "H 76%, O 18%", "motion": "turns H₂O groups"}, {"frequency_cm-1": 947, "symmetry": "Ag", "relative_intensity": null, "raman_active": true, "kinetic_energy": "H 97%", "motion": "turns H₂O groups"}, {"frequency_cm-1": 956, "symmetry": "Bg", "relative_intensity": null, "raman_active": true, "kinetic_energy": "H 67%, O 27%", "motion": "turns H₂O groups"}, {"frequency_cm-1": 1605, "symmetry": "Ag", "relative_intensity": null, "raman_active": true, "kinetic_energy": "H 94%", "motion": "bends H₂O groups"}, {"frequency_cm-1": 1616, "symmetry": "Au (∥ b)", "relative_intensity": 3, "raman_active": false, "kinetic_energy": "H 94%", "motion": "bends H₂O groups"}, {"frequency_cm-1": 3279, "symmetry": "Ag", "relative_intensity": null, "raman_active": true, "kinetic_energy": "H 96%", "motion": "stretches O–H symmetrically"}, {"frequency_cm-1": 3286, "symmetry": "Bu (⊥ b)", "relative_intensity": 100, "raman_active": false, "kinetic_energy": "H 92%", "motion": "stretches O–H antisymmetrically"}, {"frequency_cm-1": 3290, "symmetry": "Bg", "relative_intensity": null, "raman_active": true, "kinetic_energy": "H 92%", "motion": "stretches O–H antisymmetrically"}, {"frequency_cm-1": 3293, "symmetry": "Au (∥ b)", "relative_intensity": 18, "raman_active": false, "kinetic_energy": "H 96%", "motion": "stretches O–H symmetrically"}]}, "ground_state": {"method": "r²SCAN", "program": "dft", "energy_above_hull_meV_per_atom": 0, "magnetic_order": "none"}, "notes_on_the_results": {"notes": ["The Born charges, as means over directions and each element's atoms, are 2.51 for Zn, 0.69 for H, 3.40 for Se and −1.46 for O. A line's dipole needn't follow from the mean Born charges, since their principal values run from 2.00 to 2.93 for Zn, from 0.31 to 1.37 for H and from −2.39 to −0.91 for O."]}, "run_times": {"this_property": ["r²SCAN DFPT Γ-point phonons, permittivity and Born charges with their ground state (18 atoms, 48 k-points, further k-points of its own for the field's response): 28 s on 16 vCPUs (AMD EPYC)."]}}